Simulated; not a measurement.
{"formula": "TaPt2Zn2", "space_group": "Cmmm", "property": "electric field gradients and quadrupole couplings", "method": {"name": "r²SCAN", "program": "dft", "known_error": "These runs use's own PAW data, which differ from the ground state's."}, "notes": ["The gradients are for atoms at rest. Vzz is the tensor's principal value of largest size. A coupling is the size of eQVzz/h, for the isotope's tabulated quadrupole moment Q (Stone, IAEA, INDC(NDS)-0833, 2021).", "Spin–orbit coupling is left out, which can move the gradients at and beside Ta and Pt. In our tests it moved some heavy elements' by next to nothing, and Bi's in Bi₂Se₃ by over half.", "We haven't compared a gradient at Pt with measurement, so the known error doesn't cover it."], "caution": "Some of these results are doubtful; see the notes after them.", "values": {"sites": {"Ta": {"Vzz_1e21_V_per_m2": 8.84, "asymmetry": 0.11, "isotope": "181Ta", "quadrupole_coupling_size_MHz": 678, "highest_NQR_line_MHz": 145}, "Pt": {"Vzz_1e21_V_per_m2": -12.0, "asymmetry": 0.31, "Vzz_axis": "along c (towards a neighbouring Pt)"}, "Zn": {"Vzz_1e21_V_per_m2": 3.4, "asymmetry": 0.53, "isotope": "67Zn", "quadrupole_coupling_size_MHz": 10.0, "highest_NQR_line_MHz": 2.87}}}, "structure": {"cell": {"a": 4.023, "b": 13.49, "c": 2.754}, "sites": [["Ta", "2a", 0, 0, 0], ["Pt", "4j", 0, 0.3918, 0.5], ["Zn", "4i", 0, 0.2004, 0]], "relaxed_in": "r²SCAN", "starting_structure": "a calculated one from the Alexandria database"}, "ground_state": {"method": "r²SCAN", "program": "dft", "energy_above_hull_meV_per_atom": 96, "magnetic_order": "none"}, "notes_on_the_results": {"notes": ["By Löwdin's projections in the DFT code, Pt's d orbitals hold 9.06 electrons, and dxy + dx²−y² − (dxz + dyz)/2 − dz² is +0.02, with z along the axis of Vzz. These counts move charge from anions to cations, so they compare only between sites with like neighbours, and to about 0.03 electron. A positive imbalance makes Vzz more positive, but uneven p orbitals, which aren't counted, often outweigh it.", "The gradient at Pt is what is left of large parts that cancel.", "At Ta and Zn, a coarser mesh of k-points may change the gradient by up to a quarter, or by 0.04 × 10²¹ V/m² where it is small."]}, "run_times": {"this_property": ["r²SCAN single point with electric field gradients (5 atoms, 5,120 k-points): 1.8 min on 4 vCPUs (Intel Xeon).", "r²SCAN single point with electric field gradients on a coarser k-mesh as a check (5 atoms, 2,592 k-points): 61 s on 4 vCPUs (Intel Xeon).", "r²SCAN single point (5 atoms, 1,152 k-points): 17 s on 4 vCPUs (AMD EPYC).", "Together these used 12 vCPU-minutes."]}}